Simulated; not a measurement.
{"formula": "Rb2TlFeO4", "space_group": "I-4", "property": "magnetocrystalline anisotropy and orbital moments", "method": {"name": "r²SCAN with spin–orbit coupling, in the projected form, by second variation", "program": "dft", "known_error": "On insulators with first-row d³ or high-spin d⁵ ions in our tests, it missed the measured anisotropy by up to 0.35 meV per magnetic atom. On eight of those in the DFT code, second variation missed by up to 0.13 meV, which was half of that crystal's measured value, and gave the wrong sign for one with a tiny anisotropy. r²SCAN has no unique form for spins that can tilt. On 60 random magnets with small cells, in the DFT code but with older PAW data and coarser k-meshes, the spin–orbit part in its multicollinear form, which we trust less, differed from the projected form's by a median of 21%, and had the other sign for 6. In the projected form, second variation came within 10% of self-consistent runs for 56 of the 58 of those that had both."}, "notes": ["In the calculated order, spins are opposed in all of the Fe–Fe pairs at 5.86 Å and in none at 6.14 Å. The real crystal's pattern can be another.", "With so heavy an element, second variation can be a third off a self-consistent result.", "The anisotropy is for 0 K, and includes the dipolar energy. We haven't tested the orbital moments against measurements.", "The remaining notes are on the crystal's structure and ground state.", "In our tests on oxides, the gap in r²SCAN with a U missed measured ones by 0.5 eV on average, and was about as often too wide as too narrow.", "r²SCAN+U can choose the wrong magnetic order, or give one to a crystal that really has none."], "caution": "Some of these results are doubtful; see the notes after them.", "values": {"anisotropy_constant_MJ_per_m3": -0.24, "anisotropy_energy_meV_per_magnetic_atom": -0.22, "easy_plane_at_right_angles_to": "c", "direction_is_clear_of_the_known_error": false, "orbital_moments_μB": {"spins along c": {"Fe": 0.011}, "spins along a": {"Fe": 0.014}}}, "structure": {"cell": {"a": 6.137, "c": 7.887}, "sites": [["Rb", "2a", 0, 0, 0], ["Rb", "2c", 0, 0.5, 0.25], ["Tl", "2b", 0, 0, 0.5], ["Fe", "2d", 0, 0.5, 0.75], ["O", "8g", 0.1401, 0.275, 0.6295]], "relaxed_in": "r²SCAN+U (U = 2.5 eV on Fe)", "starting_structure": "a calculated one from the Alexandria database"}, "ground_state": {"method": "r²SCAN+U", "program": "dft", "energy_above_hull_meV_per_atom": 54, "magnetic_order": "antiferromagnetic"}, "notes_on_the_results": {"notes": ["Spin–orbit coupling is added to the collinear state by second variation. In r²SCAN the spin moments within atomic spheres are Fe ±3.62, O ±0.14 μB. This calculation leaves out the U, so its moments and gap differ from the ground state's. Without spin–orbit coupling, and on a rough k-mesh, the gap is about 1.3 eV.", "The spins come out lying in the plane at right angles to c. Along c they cost 0.219 meV per magnetic atom more, so K = −0.236 MJ/m³. In our tests on insulators semilocal functionals have missed by as much as this K, so which direction is easiest is in some doubt.", "In meV per magnetic atom, the energy along a less that along c is made of −0.188 from spin–orbit coupling in second variation and −0.030 from the dipolar fields between the atoms (without a sample's shape). Half the change in each element's spin–orbit energy is Rb −0.008, Tl +0.007, Fe −0.192, O +0.005. That splits what two elements cause together equally between them, and would add up to the first part if second order were exact.", "Orbital moments are means over a site's atoms, projected on orthogonalised (Löwdin) atomic orbitals, in second variation, and positive where parallel to the atom's spin.", "The dipolar part is summed over the spin density of the run without spin–orbit coupling. It leaves out each atom's field on itself, taking an atom to be all the points that lie nearest to it. With touching spheres as the atoms, it would be −0.021 meV per magnetic atom, in place of −0.030.", "In its projected form, r²SCAN sees the spin density only along the direction that is being tested, so a tilt of the spins away from that direction has no exchange field.", "The finest k-mesh has 256 points, with a smearing of 0.05 eV. The directions are compared by their free energies at that smearing. The PAW data and the cutoff, of 594 eV, are the defaults of the DFT code."]}, "run_times": {"this_property": ["r²SCAN single point (16 atoms, 32 k-points, spin-polarised): 8 s on 4 vCPUs (AMD EPYC).", "NumPy and SciPy, dipolar sum over the spin density: 5 s on 4 vCPUs (AMD EPYC).", "r²SCAN single point with force-theorem magnetic anisotropy, continued from the converged state, 2 runs (16 atoms, 32 k-points, spin-polarised): 32 s and 94 s (256-point k-mesh for the non-self-consistent bands) on 4 vCPUs (AMD EPYC).", "Together these used 9.3 vCPU-minutes."]}}